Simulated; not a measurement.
{"formula": "TaTe2", "space_group": "P-6m2", "property": "a calculation that gave no result", "of": {"calculation": "magnetocrystalline anisotropy", "settings": {"functional": "r2SCAN", "self-consistent": false}}, "method": {"name": "magnetocrystalline anisotropy, for the crystal as relaxed in r²SCAN+rVV10", "program": "dft"}, "notes": ["The remaining notes are on the crystal's structure and ground state.", "The magnetic orders were compared without spin–orbit coupling, which is strong on Ta, and can change which is lowest.", "r²SCAN+rVV10 can give a metal moments that are too large, or that the real one lacks, and can choose the wrong order."], "caution": "The crystal's structure or ground state is in some doubt; see the notes after the results.", "structure": {"cell": {"a": 3.692, "c": 28.048}, "sites": [["Ta", "1a", 0, 0, 0], ["Ta", "1d", "1/3", "2/3", 0.5], ["Ta", "2g", 0, 0, 0.2494], ["Te", "2g", 0, 0, 0.4352], ["Te", "2h", "1/3", "2/3", 0.0646], ["Te", "2i", "2/3", "1/3", 0.185], ["Te", "2i", "2/3", "1/3", 0.3143]], "relaxed_in": "r²SCAN+rVV10", "starting_structure": "a calculated one from the Open Quantum Materials Database"}, "ground_state": {"method": "r²SCAN+rVV10", "program": "dft", "energy_above_hull_meV_per_atom": 24, "magnetic_order": "ferromagnetic", "kind_of_order_is_decided_in_this_method": false}, "notes_on_the_results": {"notes": ["The anisotropy is not settled, since the spins' response to spin–orbit coupling could not be solved.", "The remaining notes are on the crystal's structure and ground state.", "The crystal lies 24 meV per atom above another structure of this formula, one from the Materials Project in space group C2/m.", "The magnetic order is undecided, since the lowest states are too close to rank with confidence.", "The Ta ions lie on a symmetry axis and, by a rough count from the net moment, may have their d level partly filled, and no run started from a Jahn–Teller distortion that alternates from ion to ion. So r²SCAN+rVV10 could have missed a gap that needs such a distortion, or an order of the orbitals or charges.", "Spin–orbit coupling takes the ground state's density of states at the Fermi level from 0.47 to 0.58 per eV per atom."]}, "run_times": {"this_calculation": ["r²SCAN single point with force-theorem magnetic anisotropy, stopped by an error (12 atoms, 200 k-points, spin-polarised): 2.1 min on 16 vCPUs (Intel Xeon)."]}}